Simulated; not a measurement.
{"material": "amorphous Al₄₆Si₃₈Hf₁₆ oxide", "nominal_atomic_percent": {"Al": 16.61, "Hf": 5.78, "O": 63.9, "Si": 13.72}, "how_its_cells_were_made": "The learned potential PET-MAD-S 1.6 cooled 6 melts of about 99 atoms (starting temperature 3800 to 4300 K) at 83 to 94 K/ps, with its pressure corrected to DFT's, to 45% of their starting temperature, and then to 300 K in a few ps. VASP, in r²SCAN+rVV10 without spin, then relaxed each glass's atoms and volume at 0 K. Springs kept the hot anions from pairing. So fast a quench leaves more disorder than a real glass has, and the composition may really crystallise or unmix.", "cell": "Number 6 of 6. One cell's values scatter about the glass's.", "atoms_in_the_cell": {"Al": 16, "Hf": 6, "O": 62, "Si": 13}, "structure": {"method": "A learned potential's quench, last relaxed in r²SCAN+rVV10 by our DFT code.", "cubic_cell_side_angstrom": 10.494, "positions_angstrom": {"Al": [[7.14, 1.33, 6.08], [1.95, 6.16, 0.73], [7.3, 8.8, 10.25], [6.43, 0.92, 0.32], [3.45, 0.42, 0.87], [6.55, 8.95, 2.65], [4.44, 7.93, 10.04], [6.54, 2.57, 8.18], [5.23, 6.07, 1.29], [1.92, 0.2, 3.93], [1.11, 1.55, 10.09], [1.93, 0.7, 6.85], [2.2, 7.41, 4.85], [4.88, 0.84, 3.16], [6.47, 5.9, 8.64], [9.91, 2.31, 7.98]], "Hf": [[9.2, 6.15, 1.28], [3.66, 2.9, 5.69], [10.44, 2.9, 5.17], [5.04, 6.5, 5.52], [3.61, 8.4, 2.49], [0.54, 4.83, 8.66]], "O": [[2.91, 4.37, 6.91], [4.43, 2.46, 3.74], [7.77, 8.68, 3.81], [5.91, 7.91, 6.55], [3.11, 7.92, 8.96], [6.84, 9.85, 1.12], [8.1, 2.0, 7.58], [10.27, 9.96, 1.83], [5.08, 1.23, 1.41], [8.61, 1.49, 2.46], [1.96, 3.57, 4.58], [8.49, 2.14, 5.02], [1.86, 5.12, 2.16], [1.69, 9.57, 7.34], [7.88, 6.73, 8.13], [3.06, 0.33, 2.59], [6.74, 10.34, 6.86], [1.18, 6.1, 4.53], [6.9, 3.43, 3.31], [1.76, 10.38, 0.25], [9.38, 3.7, 9.35], [4.83, 4.5, 4.87], [10.19, 3.85, 6.89], [8.12, 10.11, 9.48], [3.03, 7.46, 6.39], [0.32, 5.77, 0.06], [5.73, 2.46, 6.57], [8.15, 7.52, 0.49], [3.03, 1.74, 10.23], [6.52, 1.0, 4.13], [6.73, 6.34, 4.56], [2.73, 1.0, 5.28], [3.62, 6.8, 0.94], [4.22, 9.67, 7.35], [2.52, 5.37, 9.31], [1.5, 7.93, 1.38], [4.97, 5.71, 7.64], [5.89, 8.77, 9.08], [0.39, 1.45, 6.56], [7.5, 2.23, 10.49], [9.01, 6.51, 3.16], [9.39, 8.91, 7.57], [10.48, 6.49, 7.75], [10.33, 0.74, 8.97], [5.47, 1.38, 9.18], [3.23, 1.72, 7.58], [5.05, 9.58, 3.37], [10.27, 4.07, 3.55], [1.09, 2.83, 8.86], [0.32, 1.98, 1.09], [4.39, 3.62, 8.96], [5.66, 7.53, 2.11], [2.05, 8.94, 4.01], [10.39, 8.79, 9.94], [0.44, 1.15, 3.68], [3.77, 7.02, 4.01], [8.96, 7.18, 5.7], [5.63, 6.45, 10.09], [7.92, 4.74, 0.85], [4.12, 9.3, 0.65], [6.91, 4.17, 8.94], [4.98, 4.61, 2.11]], "Si": [[5.78, 9.24, 7.44], [8.0, 3.7, 10.14], [7.66, 2.05, 3.62], [3.97, 2.07, 8.97], [9.17, 7.3, 7.29], [3.65, 4.89, 8.24], [9.58, 9.78, 8.91], [1.25, 4.79, 3.6], [5.33, 3.83, 3.44], [10.16, 1.06, 2.22], [8.12, 7.19, 4.33], [2.96, 8.62, 7.54], [0.74, 9.21, 0.74]]}}, "density": {"method": "The volume that VASP's r²SCAN+rVV10 gave after the learned potential's quench.", "known_error": "It was 4% from the measured density (root mean square) in 45 oxide glasses and dense films.", "g_per_cm3": 4.11}, "thermal_conductivity": {"method": "Calculated by the harmonic theory of Allen and Feldman, in r²SCAN+rVV10 without spin, by our plane-wave PAW DFT code. That relaxed the cell's atoms again at its volume, to 0.003 eV/Å, and found its force constants by perturbation theory, at 500 eV and Γ. They were interpolated to 4×4×4 wavevectors, with the long-ranged forces of the Born charges. A mode's diffusivity sums its couplings to the others by the heat flux, and we gave that sum's delta function a Gaussian's standard deviation of 1.5 meV, which is four spacings of the lower half of the modes. The modes have Bose–Einstein statistics, and the structure is frozen at every temperature. Anharmonicity, the long free paths of sound waves, any electrons' heat and a film's interfaces are left out.", "known_error": "It usually reads low, and it failed its check on films. For about 55 bulk oxide glasses at room temperature, it gave a median 0.8 of the measured value, and 0.65 to 1.1 for eight in ten. About a quarter of those were measured as diffusivities, which we multiplied by our own heat capacities. For 19 oxide and nitride films the median was 0.8 too, but that range was 0.5 to 1.6, and it predicted the changes between one laboratory's films no better than assuming none. In–Zn and In–Ga–Zn oxides read 0.45 to 0.75, and no oxide of Hf or Zr could be checked. Other temperatures are nearly unchecked, and the cold values can be much lower still, as Si₃N₄'s was at 100 K.", "at_300_k_w_per_m_k": 0.855, "along_x_y_and_z_at_300_k_w_per_m_k": [0.835, 0.822, 0.909], "by_temperature_w_per_m_k": {"100 K": 0.373, "150 K": 0.549, "200 K": 0.682, "250 K": 0.781, "300 K": 0.855, "400 K": 0.955, "500 K": 1.01, "600 K": 1.05}}, "dielectric_response": {"method": "Perturbation theory in r²SCAN+rVV10 by our DFT code, on a shifted 2×2×2 mesh, with the ions' part from the harmonic modes at Γ. One soft mode can dominate that part in a cell.", "known_error": "These weren't themselves checked against measurements. In 356 oxide cells both constants were a median 2% above those of a method in VASP, whose static constant erred by about 25% against measured oxides. That one was 1.6 to 1.8 times too high for five of nine films with much La or Zr, and only 0.4 to 0.6 of the four highest measured constants, those of Nb₂O₅, SrTa₂O₆, LaLuO₃ and a bismuth borate.", "electronic_dielectric_constant": 2.88, "static_dielectric_constant": 8.38, "mean_born_charges_e": {"Al": 2.83, "Hf": 4.5, "O": -1.86, "Si": 3.3}}, "run_times": ["r²SCAN+rVV10 relaxation, perturbation theory with a field and Allen–Feldman sums in our DFT code (97 atoms): 457 s on 16 vCPUs (AMD EPYC)."]}